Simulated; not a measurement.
{"formula": "BaGeSi", "space_group": "P2_13", "property": "effective masses", "method": {"name": "r²SCAN without spin–orbit coupling or phonons, as the bare bands' conductivity masses, averaged over each edge's carriers at 300 K", "program": "The DFT code and BoltzTraP2 26.3.1", "known_error": "In our tests against HSE06 with spin–orbit coupling, r²SCAN's mean masses were 8% off for the electrons of 12 semiconductors and 13% off for the holes of nine, which were mostly too light."}, "notes": ["The distance to the next band is the least at one k-point, among the states within 0.1 eV of the edge.", "Coordinates of k are in the reciprocal axes of the conventional cell."], "caution": "The crystal's structure or ground state is in some doubt; see the notes after the results.", "structure": {"cell": {"a": 6.841}, "sites": [["Ba", "4a", 0.1216, 0.1216, 0.1216], ["Ge", "4a", 0.421, 0.421, 0.421], ["Si", "4a", 0.8277, 0.8277, 0.8277]], "relaxed_in": "r²SCAN", "starting_structure": "a calculated one from the Materials Project"}, "values": {"electron_mass_mₑ": 0.75, "electron_density_of_states_mass_mₑ": 2.1, "effective_density_of_conduction_states_at_300_K_per_cm3": 7.8e+19, "conduction_bottom_at": "near k = (0.22, 0, 0)", "distance_to_the_next_conduction_band_eV": 0.4, "hole_mass_mₑ": 0.24, "hole_density_of_states_mass_mₑ": 0.79, "effective_density_of_valence_states_at_300_K_per_cm3": 1.7e+19, "valence_top_at": "near k = (0.28, 0, 0)", "distance_to_the_next_valence_band_eV": 0.43}, "ground_state": {"method": "r²SCAN", "program": "dft", "energy_above_hull_meV_per_atom": 46, "magnetic_order": "none"}, "notes_on_the_results": {"notes": ["The remaining notes are on the crystal's structure and ground state.", "In r²SCAN, a gap as narrow as this crystal's is often half the real one, or less."]}, "run_times": {"this_property": ["r²SCAN single point with band energies, 2 runs (12 atoms, 5×5×5 k-mesh): 9 s (bands at 2 k-points) and 15 s (bands at 22 k-points) on 4 vCPUs (Intel Xeon).", "r²SCAN single point with band energies, 5 runs (12 atoms, 5×5×5 k-mesh): from 14 s (bands at 127 k-points) to 25 s (bands at 320 k-points) on 16 vCPUs (AMD EPYC), summing to 1.7 min.", "BoltzTraP2, band interpolation and Boltzmann transport (12 atoms, 5 bands, 628 irreducible k-points): 21 s on 4 vCPUs (AMD EPYC).", "Together these used 30 vCPU-minutes."]}}